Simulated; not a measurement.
{"formula": "InGa2Sb3", "space_group": "Cc", "property": "point defect", "of": {"defect": "Si on Ga's site", "site": ["Ga", "4a", 0.0002, 0.4168, -0.0002]}, "method": {"name": "DD-RSH-CAM supercell at one k-point, with the atoms held where r²SCAN+rVV10 left them after a search in PBEsol, and corrected for its size", "program": "VASP 6.6.1, with our DFT code for the band gap and the permittivities, and pydefect 0.10.1 for the correction", "known_error": "Seventeen donors' levels were 0.19 eV from measured ones on average, but the six deeper than 0.1 eV were 0.4 off and the worst 1.7."}, "notes": ["Those differ slightly, which adds to the error of any difference between the runs, and can by itself fail a check.", "Charges from +1 to −3 were calculated, in a supercell of 48 atoms whose images lie 11.7 Å apart. There, at one mean-value k-point, away from Γ, VASP relaxed 22 defect structures with PBEsol, and then, with r²SCAN+rVV10, the best at each charge that the defect held. A relaxation stops, often at its first step in the second functional, once it is predicted to gain under 4 meV more in the first or 8 meV in the second, and that gain is counted. One that runs out of steps may have up to 50 meV left. The size correction (after Kumagai and Oba) uses a static permittivity of 14.4 to 15.1 by axis, from our DFT code's perturbation theory with r²SCAN. That functional gives this crystal a direct gap of only 0.32 eV, so the permittivity is a rough one, from a coarse k-mesh that avoids the points of high symmetry. Of two sites it is on the one that is lowest at a charge of +1, by 0.03 eV in PBEsol. Its other charges were started only there, and on another site its levels may differ.", "A shallow level's depth isn't the hybrid's own, since the model takes its mass and permittivity from the study in r²SCAN.", "The remaining notes are on the crystal's structure and ground state.", "The ground state's two gaps alone don't show whether spin–orbit coupling has inverted the bands.", "With spin–orbit coupling a gap in r²SCAN+rVV10 is usually too narrow, unless the bands are inverted, so it needn't be nearer the real one than the gap without."], "caution": "Some of these results are doubtful; see the notes after them.", "structure": {"cell": {"a": 7.64, "b": 13.249, "c": 7.629, "beta": 109.3}, "sites": [["In", "4a", 0, 0.0855, 0], ["Ga", "4a", 0.0002, 0.4168, -0.0002], ["Ga", "4a", 0.4995, 0.246, 0.9993], ["Sb", "4a", 0.3652, 0.4079, 0.1119], ["Sb", "4a", 0.3684, 0.2412, 0.6294], ["Sb", "4a", 0.3898, 0.0817, 0.1312]], "relaxed_in": "r²SCAN+rVV10", "starting_structure": "a calculated one from the Alexandria database"}, "values": {"host_band_gap_eV": 0.74, "stable_charges": [1, 0], "transition_levels": [{"charges": "+1/0", "above_valence_band_eV": 0.74, "below_conduction_band_eV": 0.0, "kind": "shallow donor"}]}, "ground_state": {"method": "r²SCAN+rVV10", "program": "our DFT code", "energy_above_hull_meV_per_atom": 7, "magnetic_order": "none"}, "notes_on_the_results": {"notes": ["VASP then ran DD-RSH-CAM on two of the defect's structures and on the perfect cell, with the atoms held. Those are the states that were stable in r²SCAN or might become so, and the hybrid hasn't tested any other charge. The valence-band top is the perfect cell's highest level, moved by r²SCAN's step from its k-point to the true top, and the gap of 0.7 eV is DD-RSH-CAM's by our DFT code. These values leave out spin–orbit coupling, which narrows the ground state's gap by 0.22 eV. DD-RSH-CAM's share of exact exchange falls from 100% at short range to 6% at long range, which is the inverse of the crystal's electronic permittivity, and is half way between at 0.4 Å.", "As the Fermi level rises through the gap, the defect's charge goes from +1 to 0. (+1/0) is shallow: no deeper state of its electron was found, and a hydrogen-like model with a calculated band mass of 0.052 free-electron masses binds it by under 0.01 eV. No negative state was found to be stable in the gap.", "Counting from the valence-band top, the study from r²SCAN+rVV10's energies, in HSE06's gap of 0.6 eV, has (+1/0) shallow, under 0.01 eV from the conduction-band bottom by a hydrogen-like model.", "At a charge of +1, it has 4 Sb at 2.60 to 2.63 Å, where Ga had 4 Sb at 2.65 Å.", "At a charge of −3 at least one starting structure didn't settle, or rearranged the whole cell, and is left out.", "With so narrow a gap in r²SCAN the bands are far from parabolic, so the band mass is rough, and so is a shallow level's depth. Only the nearest neighbours are listed, so longer bonds may be left out.", "The remaining notes are on the crystal's structure and ground state.", "In r²SCAN+rVV10, a gap as narrow as this crystal's is often half the real one, or less."]}, "run_times": {"this_property": ["Our DFT code, r²SCAN DFPT permittivity and Born charges with their ground state (12 atoms, 5×5×5 k-mesh, further k-points of its own for the field's response): 4.3 min on 16 vCPUs (AMD EPYC).", "Our DFT code, RPA@r²SCAN dielectric matrix at one q-point with its ground state (12 atoms, 1 k-point, 1,520 empty bands, 150 eV screening cutoff): 33 s on 16 vCPUs (AMD EPYC).", "Our DFT code, DD-RSH-CAM single point (12 atoms, 36 k-points): 4.0 min on 16 vCPUs (AMD EPYC).", "Our DFT code, DD-RSH-CAM's screened stand-in single point with band energies (12 atoms, 36 k-points, bands at 1 k-point): 4.6 min on 16 vCPUs (AMD EPYC).", "Our DFT code, r²SCAN single point, 2 runs (12 atoms): 6 s (3×3×3 k-mesh) and 38 s (5×5×5 k-mesh) on 4 vCPUs.", "Our DFT code, r²SCAN single point with band energies, 4 runs (12 atoms, 4×4×4 k-mesh): from 13 s (bands at 4 k-points) to 68 s (bands at 94 k-points) on 4 vCPUs, summing to 1.9 min.", "Our DFT code, HSE06 single point with band energies (12 atoms, 36 k-points, bands at 1 k-point): 3.6 min on 16 vCPUs (Intel Xeon).", "Our DFT code, r²SCAN DFPT permittivity and Born charges with their ground state (12 atoms, 3×3×3 k-mesh): 8.5 min on 4 vCPUs (AMD EPYC 9R45).", "Our DFT code, r²SCAN DFPT Γ-point phonons with their ground state (12 atoms, 3×3×3 k-mesh): 3.0 min on one H100 GPU.", "pydefect, finite-size charge corrections, 24 runs: 2 to 3 s each on 4 vCPUs (AMD EPYC), summing to 56 s.", "Its runs, timed or not, include those on the perfect crystal, and the semilocal search for the defect's structures."]}}